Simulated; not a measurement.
{"formula": "FrK2As", "space_group": "Fm-3m", "property": "relaxed structure and formation energy", "method": {"name": "r²SCAN+rVV10", "program": "dft", "known_error": "On compounds with a large volume per atom in our tests, it missed measured formation enthalpies by 0.06 eV per atom and volumes by 1.7% on average."}, "notes": ["A learned potential took the relaxation's first steps, and DFT finished it. No distortion of lower symmetry was looked for, except any that an order of spins or orbitals brings, so the crystal may be unstable against one.", "The values with spin–orbit coupling rest on a further run, with no atom moved. All the others leave it out.", "The hull is built from a list of measured and predicted phases of these elements, in the same method. Most of those were relaxed by a learned potential and then loosely by DFT, which in a few left the potential's cell as it was.", "Nearly all the compounds of Fr from which the hull is built are copies of like elements' compounds, so a missing competing phase is likelier than usual.", "Francium has no stable isotope, so this crystal is radioactive.", "The gap in r²SCAN+rVV10 is typically 20 to 30% too narrow, by our tests."], "structure": {"cell": {"a": 8.287}, "sites": [["Fr", "4a", 0, 0, 0], ["K", "8c", 0.25, 0.25, 0.25], ["As", "4b", 0.5, 0.5, 0.5]], "relaxed_in": "r²SCAN+rVV10", "before_relaxation": {"source": "a guess, made by putting other elements into another crystal's structure, with its cell estimated from like compounds, by learned potentials and a fit to DFT's volumes", "space_group": "Fm-3m", "cell": {"a": 8.378}, "sites": [["Fr", "4a", 0, 0, 0], ["K", "8c", 0.25, 0.25, 0.25], ["As", "4b", 0.5, 0.5, 0.5]]}}, "values": {"formation_energy_eV_per_atom": -0.438, "energy_above_hull_meV_per_atom": 6, "band_gap_eV": 1.2, "gap_is_direct": true, "least_direct_gap_eV": 1.2, "density_g_per_cm3": 4.39, "volume_Å3_per_atom": 35.57, "magnetic_order": "none", "formation_energy_with_spin_orbit_eV_per_atom": -0.44, "band_gap_with_spin_orbit_eV": 1.1, "least_direct_gap_with_spin_orbit_eV": 1.1, "dimensions_of_bonding": 3, "is_polar": false, "nearest_neighbours_Å": {"Fr–K": 3.59, "K–As": 3.59}, "neighbours": {"Fr": "8 K at 3.59 Å and 6 As at 4.14 Å", "K": "4 As at 3.59 Å and 4 Fr at 3.59 Å [KAs₄ tetrahedron]", "As": "8 K at 3.59 Å and 6 Fr at 4.14 Å"}, "lowest_mixture_of_other_formulas": [{"formula": "K3As", "space_group": "P6_3/mmc", "share_of_atoms": 0.5, "formation_energy_eV_per_atom": -0.468, "structure_is_from": "the Materials Project"}, {"formula": "Fr2KAs", "space_group": "P6_3/mmc", "share_of_atoms": 0.5, "formation_energy_eV_per_atom": -0.421, "structure_is_by_analogy": true}], "energy_above_that_mixture_meV_per_atom": 6}, "notes_on_the_results": {"notes": ["The formation energy is relative to bcc Fr (a calculated form, as the solid has never been made), bcc K and grey As.", "Another structure of this formula, one built by analogy with a form of CsK₂As, in space group Pmmn, lies 26 meV per atom above the crystal.", "The relaxed crystal is itself among the listed phases, one built by analogy with a form of CsK₂As.", "No moments survive from a start with parallel spins.", "The band gap is direct, at Γ. The valence bands are as high at X, to within 0.01 eV."]}, "run_times": {"relaxation_and_ground_state": ["The learned potential PET-MAD, first guess at the structure, which DFT may not use (4 atoms): 10 s on 4 vCPUs (Intel Xeon).", "r²SCAN+rVV10 single point, 2 runs (4 atoms, 4×4×4 k-mesh): 7 s and 15 s (spin-polarised) on 4 vCPUs.", "r²SCAN+rVV10 relaxation, 2 runs (4 atoms): 24 s (7×7×7 k-mesh, 4 steps) and 33 s (4×4×4 k-mesh, 5 steps) on 4 vCPUs (Intel Xeon).", "r²SCAN+rVV10 single point with band energies, 2 runs (4 atoms, 4×4×4 k-mesh): 16 s (bands at 33 k-points) and 19 s (bands at 12 k-points) on 4 vCPUs (Intel Xeon).", "r²SCAN+rVV10+SOC single point with band energies (4 atoms, 4×4×4 k-mesh, bands at 7 k-points): 61 s on 4 vCPUs (Intel Xeon).", "Together these used 12 vCPU-minutes."]}}